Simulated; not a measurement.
{"formula": "Zn2SnO4", "space_group": "Cmmm", "property": "relaxed structure and formation energy", "method": {"name": "r²SCAN", "program": "dft", "known_error": "On oxides and halides in our tests, it missed measured formation enthalpies by 0.07 eV per atom and volumes by 1% on average. Its competing phases and elements may have used one too. Put on one zero, their energies agreed within 0.13 meV per atom in nine of ten, but about one magnetic run in fifty ended in another state."}, "notes": ["A learned potential took the relaxation's first steps, and DFT finished it. No distortion of lower symmetry was looked for, except any that an order of spins or orbitals brings, so the crystal may be unstable against one.", "The values with spin–orbit coupling rest on a further run, with no atom moved. All the others leave it out.", "The hull is built from a list of measured and predicted phases of these elements, in the same method. Most of those were relaxed by a learned potential and then loosely by DFT, which in a few left the potential's cell as it was.", "A label such as O1 counts that element's sites, in the structure's order.", "The formation energy is relative to hcp Zn, grey Sn and O₂ molecules.", "The gap of an oxide of Zn, Cd, In or tetravalent Sn in r²SCAN is often half the real one."], "structure": {"cell": {"a": 5.701, "b": 8.912, "c": 3.222}, "sites": [["Zn", "4i", 0, 0.163, 0], ["Sn", "2c", 0.5, 0, 0.5], ["O", "4g", 0.2533, 0, 0], ["O", "4j", 0, 0.2759, 0.5]], "relaxed_in": "r²SCAN", "before_relaxation": {"source": "a guess, made by putting other elements into another crystal's structure, and relaxing or resizing it with learned potentials", "space_group": "Cmmm", "cell": {"a": 5.671, "b": 8.924, "c": 3.226}, "sites": [["Zn", "4i", 0, 0.1635, 0], ["Sn", "2c", 0.5, 0, 0.5], ["O", "4g", 0.253, 0, 0], ["O", "4j", 0, 0.2757, 0.5]]}}, "values": {"formation_energy_eV_per_atom": -1.685, "energy_above_hull_meV_per_atom": 51, "cohesive_energy_eV_per_atom": 4.19, "band_gap_eV": 1.33, "gap_is_direct": false, "least_direct_gap_eV": 1.45, "density_g_per_cm3": 6.36, "volume_Å3_per_atom": 11.69, "magnetic_order": "none", "formation_energy_with_spin_orbit_eV_per_atom": -1.682, "band_gap_with_spin_orbit_eV": 1.33, "least_direct_gap_with_spin_orbit_eV": 1.46, "dimensions_of_bonding": 3, "is_polar": false, "nearest_neighbours_Å": {"Zn–O": 1.9, "Sn–O": 2.0}, "neighbours": {"Zn": "4 O (2 at 1.90 and 2 at 2.05 Å) [ZnO₄ tetrahedron, angles 90 to 116°]", "Sn": "6 O (2 at 2.00 and 4 at 2.14 Å) [SnO₆ octahedron, angles 82 to 98°]", "O1": "2 Zn at 2.05 Å and 2 Sn at 2.14 Å", "O2": "2 Zn at 1.90 Å and 1 Sn at 2.00 Å"}, "shortest_distances_of_other_pairs_Å": {"Zn–Zn": 2.91, "Sn–Sn": 3.22, "Zn–Sn": 3.41}, "lowest_mixture_of_other_formulas": [{"formula": "ZnO", "space_group": "P6_3mc", "share_of_atoms": 0.571, "formation_energy_eV_per_atom": -1.636, "structure_is_from": "the Materials Project"}, {"formula": "SnO2", "space_group": "P4_2/mnm", "share_of_atoms": 0.429, "formation_energy_eV_per_atom": -1.869, "structure_is_from": "the Materials Project"}], "energy_above_that_mixture_meV_per_atom": 51}, "measured": ["Measured on Zn2SnO4 (spinel, Fd-3m): density 6.393 g/cm³ (X-ray density)."], "notes_on_the_results": {"notes": ["Through its 4 O, Zn shares an edge with 1 Zn, and corners with 2 Zn (Zn–O–Zn 116°) and 6 Sn. Through its 6 O, Sn shares edges with 2 Sn, and corners with 12 Zn.", "Another structure of this formula, one from the Materials Project in space group Imma, lies 32 meV per atom below the crystal. That structure has a formation energy of −1.718 eV per atom and 11.6 Å³ per atom, and is listed with 14 atoms in its primitive cell. On its own mesh of k-points, that structure's gap is 1.6 eV in r²SCAN.", "No moments survive from a start with parallel spins.", "The band gap is indirect, from the zone-boundary point k = (0, 0, 0.5) to Γ. The least direct gap lies at Γ. Here k is in the reciprocal axes of the conventional cell."]}, "run_times": {"relaxation_and_ground_state": ["The learned potential PET-MAD, first guess at the structure, which DFT may not use (7 atoms): 9 s on 4 vCPUs (Intel Xeon).", "r²SCAN single point, 3 runs (7 atoms): from 4 s (72 k-points) to 6 s (480 k-points) on 4 vCPUs (AMD EPYC), summing to 16 s.", "r²SCAN relaxation (7 atoms, 120 k-points, 6 steps): 6 s on 4 vCPUs (AMD EPYC).", "r²SCAN single point with band energies, 2 runs (7 atoms, 120 k-points): 5 s (bands at 21 k-points) and 8 s (bands at 137 k-points) on 4 vCPUs (AMD EPYC).", "r²SCAN+SOC single point with band energies (7 atoms, 72 k-points, bands at 11 k-points): 7 s on 4 vCPUs (AMD EPYC).", "Together these used 3.4 vCPU-minutes."]}}